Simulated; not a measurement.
{"formula": "LaIrZn", "space_group": "Pnma", "property": "electric field gradients and quadrupole couplings", "method": {"name": "r²SCAN", "program": "dft", "known_error": "These runs use's own PAW data, which differ from the ground state's."}, "notes": ["The gradients are for atoms at rest. Vzz is the tensor's principal value of largest size. A coupling is the size of eQVzz/h, for the isotope's tabulated quadrupole moment Q (Stone, IAEA, INDC(NDS)-0833, 2021).", "Spin–orbit coupling is left out, which can move the gradients at and beside Ir. In our tests it moved some heavy elements' by next to nothing, and Bi's in Bi₂Se₃ by over half."], "caution": "Some of these results are doubtful; see the notes after them.", "structure": {"cell": {"a": 7.181, "b": 4.177, "c": 8.276}, "sites": [["La", "4c", 0.0321, 0.25, 0.1879], ["Ir", "4c", 0.2652, 0.25, 0.8815], ["Zn", "4c", 0.1398, 0.25, 0.5633]], "relaxed_in": "r²SCAN", "starting_structure": "a guess, made by putting other elements into another crystal's structure, and relaxing or resizing it with learned potentials"}, "values": {"sites": {"La": {"Vzz_1e21_V_per_m2": 4.39, "asymmetry": 0.5, "isotope": "139La", "quadrupole_coupling_size_MHz": 21.8, "highest_NQR_line_MHz": 4.56}, "Ir": {"Vzz_1e21_V_per_m2": -21.3, "asymmetry": 0.78, "Vzz_axis": "towards a neighbouring Zn", "isotope": "191Ir", "quadrupole_coupling_size_MHz": 419, "highest_NQR_line_MHz": 230}, "Zn": {"Vzz_1e21_V_per_m2": 1.94, "asymmetry": 1.0, "isotope": "67Zn", "quadrupole_coupling_size_MHz": 5.72, "highest_NQR_line_MHz": 1.51}}}, "ground_state": {"method": "r²SCAN", "program": "dft", "energy_above_hull_meV_per_atom": 8, "magnetic_order": "none"}, "notes_on_the_results": {"notes": ["By Löwdin's projections in the DFT code, Ir's d orbitals hold 8.34 electrons, and dxy + dx²−y² − (dxz + dyz)/2 − dz² is −0.01, with z along the axis of Vzz. These counts move charge from anions to cations, so they compare only between sites with like neighbours, and to about 0.03 electron. A positive imbalance makes Vzz more positive, but uneven p orbitals, which aren't counted, often outweigh it.", "The gradient at Ir is less sure than the known error says.", "At La and Zn, a coarser mesh of k-points may change the gradient by up to a quarter, or by 0.04 × 10²¹ V/m² where it is small.", "Where the asymmetry is near 1, Vzz's sign and axis say little.", "The remaining notes are on the crystal's structure and ground state.", "The crystal lies 8 meV per atom above another structure of this formula, one built by analogy with a form of LaRhZn, in space group Pnma too but with its atoms arranged differently."]}, "run_times": {"this_property": ["r²SCAN single point with electric field gradients (12 atoms, 756 k-points): 3.4 min on 4 vCPUs (Intel Xeon).", "r²SCAN single point with electric field gradients on a coarser k-mesh as a check (12 atoms, 360 k-points): 24 s on 4 vCPUs (Intel Xeon).", "r²SCAN single point (12 atoms, 360 k-points): 18 s on 16 vCPUs (AMD EPYC).", "Together these used 20 vCPU-minutes."]}}